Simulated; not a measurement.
{"formula": "Y5InGe2", "space_group": "I4/mcm", "property": "barrier to an atom's migration", "of": {"atom": "Y", "mechanism": "vacancy", "path": "the easiest that leads in all three directions"}, "method": {"name": "r²SCAN in a supercell, on paths from nudged elastic bands in the learned potential PET-OMat", "program": "The DFT code, with UPET 0.3.1 and ASE 3.30 for the paths", "known_error": "For vacancies in eight pure metals in our tests, plain r²SCAN missed measured barriers by 0.12 eV on average."}, "notes": ["The barrier is the least energy, above the lowest form of one isolated vacancy, at which the hops that were found join into one network in three directions. The energy to make the vacancy, its binding to other defects, and zero-point motion are left out.", "The supercell has 64 atoms and repeats every 11.1 Å, with the crystal's lattice held. The vacancy is neutral, since the crystal is a metal.", "The potential's own figures and the size corrections come from structures that the learned potential PET-OMat relaxed and DFT didn't. The potential was trained on PBE.", "Each energy has its own size correction, for the strain between the defect and its periodic copies, which the potential finds in a cell of 256 atoms.", "PET-OMat takes no spins as input, and learned mostly from parallel ones.", "An element's sites are numbered in the order in which the structure lists them.", "The search follows a limited number of forms and hops, and can miss a lower path.", "Fixed settings of the search for hops, unless a run says otherwise: BFGS relaxes the defect's forms to 0.015 eV/Å or for 150 steps, whichever comes first. Each hop is first relaxed halfway along, in up to 5 of the roomiest ways past the atoms in between. Only hops that may bear on a barrier, and a few more, get a band, by one of those ways. Another way gets one only if its middle lies below that band's top, so a lower way can be missed. A band starts with 5 to 9 images between its ends, and has springs of 1 eV/Å² and the improved tangent. FIRE moves it to 0.3 eV/Å or for 25 steps, and then, with its top image climbing and looser limits for the others, to 0.04 eV/Å or for 80 steps. A band that passes a resting place is split there. A top image that hasn't settled is then moved on its own, by BFGS. A hop is given up if its ends relax to other places, if over 0.12 eV/Å is left on its top image, or if an atom jumps over 2.2 Å between images. In a larger cell BFGS relaxes each form and saddle to 0.01 eV/Å or for 110 steps, with a saddle kept from moving along its unstable mode, or along its band if none is found. It counts as lost there if its fastest atom's distance to one of its 4 nearest neighbours changes by over 0.3 Å. Any band still running 120 minutes into the search is stopped, and so is any relaxation at 180 minutes.", "Fixed settings of the denser bands in PET-OMat: up to 12 hops that still have no saddle, and may decide the easiest path or the barrier that was asked for, get such bands from two starts, and keep the lower. Those have 7 to 35 images between their ends, whatever number the run has set, and springs of 5 eV/Å². FIRE moves them whole for up to 250 steps, and only then do their top images climb, by BFGS. They are given up 220 minutes into the search, and in this potential the search's other two limits on time are 180 minutes longer than usual.", "Fixed settings of DFT's correction of a hop: it takes up to 10 quasi-Newton steps, which start from the potential's force constants and move no atom over 0.2 Å. They end once the next is predicted to change the energy by under 0.02 eV, or 0.06 after the last that is allowed, and that change is added. A saddle whose first forces reach 0.15 eV/Å (rms) is also tested by a step off it, if any step is left."], "caution": "Some of these results are doubtful; see the notes after them.", "structure": {"cell": {"a": 7.865, "c": 13.796}, "sites": [["Y", "4c", 0, 0, 0], ["Y", "16l", 0.1587, 0.6587, 0.1398], ["In", "4a", 0, 0, 0.25], ["Ge", "8h", 0.3537, 0.8537, 0]], "relaxed_in": "r²SCAN", "starting_structure": "a calculated one from the Alexandria database"}, "values": {"barrier_in_all_three_directions_eV": 1.31, "hops_calculated_in_DFT": [{"between": "Y1 and Y2", "length_Å": 3.53, "saddle_above_the_lowest_form_eV": 1.31}], "neighbours_of_the_moving_atom": {"at_the_limiting_saddle": "2 Ge at 2.73 to 2.79 Å and 1 In at 2.98 Å", "nearest_other_atom_there": "Y at 3.42 Å", "nearest_Ge_there_had_they_not_moved": "2.49 to 2.56 Å", "nearest_Ge_when_it_is_on_its_lattice_site": "3 at 2.90 to 3.08 Å"}, "size_correction_in_the_barrier_eV": -0.01, "by_the_learned_potential_alone": {"barrier_in_all_three_directions_eV": 1.2, "energies_along_the_limiting_hop_without_size_correction_eV": [0.0, 0.25, 0.8, 1.21, 0.96, 0.5, 0.29], "limiting_hop_bows_by_Å": 0.1}}, "ground_state": {"method": "r²SCAN", "program": "dft", "energy_above_hull_meV_per_atom": 9, "magnetic_order": "ferromagnetic", "kind_of_order_is_decided_in_this_method": false}, "notes_on_the_results": {"notes": ["As the potential relaxes it, without DFT, the vacancy is lowest at Y1. It is 0.29 eV higher at Y2.", "The path also needs 1 other kind of hop, with a lower saddle, which this calculation left to the potential. Only hops between Y's own sites were tried, though in an alloy a path through another element's may be lower.", "The supercell's net moment is 6.7 μB with the vacancy at rest, and 6.5 at the saddle. Each was started from one pattern of spins, and other states of the spins or orbitals, which weren't searched, could shift the barrier.", "On the potential's vacancy and saddle, r²SCAN found forces of 0.07 eV/Å (rms). Relaxing them in r²SCAN moved atoms by up to 0.10 Å. That took 1 step for the vacancy and 1 step for the saddle.", "Of 7 candidate hops, the potential has a finished band for 3. The search dropped 1 of the 7 beforehand, for lying over about 5 eV halfway or for sliding to another resting place. With no correction for the cell's size, it has the limiting hop's top at 1.21 eV. The lowest hops that this calculation left to the potential are one from Y2 to Y2, of 3.66 Å, with its top at 0.80 eV; one from Y2 to Y2, of 3.53 Å along ⟨110⟩, at 0.85 eV. Those with no finished band include one from Y2 to Y2, of 3.94 Å in the bc plane, whose roughly relaxed middle lies at 1.84 eV.", "The easiest path, which crosses the crystal along ⟨110⟩, or along a like direction in a separate row, takes 0.85 eV, by a calculation that rests partly on structures which only the potential relaxed.", "In the supercell the potential has 0.85 eV for the saddle that limits its own easiest path, and on the same structures, with no atom moved, a second potential, MACE-MPA-0, has 0.94 eV.", "The remaining notes are on the crystal's structure and ground state.", "The magnetic order is undecided, since a rougher run with opposed spins, which are slight within the atomic spheres, ended near or below parallel spins and wasn't followed up. DFT often gives a metal weak moments that the real one lacks, so this one's may not be real."]}, "run_times": {"this_property": ["The learned potential PET-OMat, relaxations and nudged elastic bands for a vacancy's hops, then single points of the smaller cell in MACE-MPA-0 (63 atoms, at least 3 paths, minima and saddles relaxed again with 255 atoms): 91 s on 16 vCPUs (Intel Xeon).", "The learned potential PET-OMat, finite-difference Hessian to precondition DFT's steps, 2 runs (63 atoms): 33 to 35 s each on 4 vCPUs (AMD EPYC).", "r²SCAN single point, 4 runs (63 atoms, 36 k-points, spin-polarised): 2.3 to 37 min each on 16 vCPUs, summing to 65 min.", "Together these used 18 vCPU-hours."]}}